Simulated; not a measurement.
{"formula": "Ba2BeN2", "space_group": "I4/mmm", "property": "orbital make-up of the electronic states", "method": {"name": "r²SCAN, with Löwdin's projections of the states", "program": "our DFT code", "known_error": "In our tests on 61 crystals, our DFT code and VASP agreed within 0.05 eV on a centre and 1 point on a share nine times in ten, but another choice of orbitals often changes a share by 10 to 60% of itself, and typically moves a centre by 0.1 eV, or by 0.3 for an early metal's d and 0.7 for a metal's p."}, "notes": ["Our DFT code projects the states on free atoms' orbitals, made orthogonal by Löwdin's method, and our own script averages over energy, so counts and shares are approximate.", "A shell's centre is the mean energy of the middle 80% of its filled states, over all its element's atoms, and its marks are the means around their 10% and 90% points. Its count includes its share of the bonds, so a formally empty shell has one too.", "What a shell has below the lowest energy that is counted, as in the 2s bands of N, O and F, is left out, so its count can be short.", "Energies are from the valence-band top, and states are counted down to −12 eV, or −17 for Ba 5p. A shell may have gaps between its marks, so its centre is a mean and needn't be a level. Weight in a distant band can pull a mark far out, and the centre too.", "The shares of the highest filled and the lowest empty state are means over any states that are degenerate with them. Those within 0.3 eV can differ, since a flatter band nearby can outweigh that state.", "The rest of the states lies in shells that aren't named, such as most elements' outer s, or in no orbital, as between the atoms. Most metals' empty p shells aren't projected on, so their neighbours' counts and shares take in part of that weight.", "The empty d shell of Ba is projected on for the shares, and not for the counts.", "The d shell of Ba is wide enough to take in part of the neighbours' states, so its weight in the filled states can be too high.", "These states are calculated without spin–orbit coupling, which would split Ba 5p.", "The remaining notes are on the crystal's structure and ground state.", "The gap in r²SCAN is typically 20 to 30% too narrow, by our tests."], "values": {"filled_shells": {"Ba 5p": {"electrons_per_atom": 5.9, "centre_eV": -12.59, "lower_mark_eV": -14.0, "upper_mark_eV": -11.6}, "N 2p": {"electrons_per_atom": 4.6, "centre_eV": -1.59, "lower_mark_eV": -2.6, "upper_mark_eV": -0.5}}, "shares_within_0.3_eV_of_the_valence_band_top_percent": {"N 2p": 86, "Ba 5d": 7, "the rest": 8}, "shares_within_0.3_eV_of_the_conduction_band_bottom_percent": {"Ba 5d": 81, "N 2p": 12, "the rest": 7}, "shares_of_the_highest_filled_state_percent": {"N 2p": 90, "Ba 5d": 2, "the rest": 8}, "shares_of_the_lowest_empty_state_percent": {"Ba 5d": 100}}, "structure": {"cell": {"a": 4.104, "c": 12.141}, "sites": [["Ba", "4e", 0, 0, 0.3495], ["Be", "2a", 0, 0, 0], ["N", "4e", 0, 0, 0.1271]], "relaxed_in": "r²SCAN", "starting_structure": "a calculated one, made by putting other elements into a structure from the Materials Project or the Crystallography Open Database and relaxing it with the learned potential PET-OMat"}, "ground_state": {"method": "r²SCAN", "program": "our DFT code", "energy_above_hull_meV_per_atom": 30, "magnetic_order": "none"}, "notes_on_the_results": {"notes": ["The highest energy at which Ba 5p holds most of the states is −11.31 eV, and the next band begins 8.05 eV above that."]}, "run_times": {"this_property": ["Our DFT code, r²SCAN single point with density of states, 2 runs (5 atoms, 7×7×7 k-mesh, 14×14×14 k-mesh for the density of states): 23 to 27 s each on 4 vCPUs (Intel Xeon).", "Of these, the runs added for the analysis of the shells (methods run: r²SCAN) used 92 vCPU-seconds.", "Of these, the runs added for the analysis of the band edges (methods run: r²SCAN) used 1.8 vCPU-minutes.", "A calculation may also rest on runs that weren't added for it."]}}